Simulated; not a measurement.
{"material": "amorphous SiO₂/largely crystalline HfO₂ with an oxide layer of 75% B and 25% Ce", "family": "dipole layers between amorphous silica and largely crystalline hafnia", "design": {"dopant": "B", "codopant": "Ce", "share": 25}, "added_cations_1e14_per_cm2": {"B": 5.44, "Ce": 1.81}, "method": "Learned potentials made this structure. NEP89 quenched the two films, and PET-MAD relaxed them, and then, with every mass set to 25 u, melted the middle of the stack at 5000 K, held it at 3200 K for 4.5 ps, cooled it to 1400 K in 9 ps and then to 100 K, and relaxed it. r²SCAN at 500 eV (PAW, Γ point, dipole correction) then relaxed it for up to 12 steps, towards 0.12 eV/Å. Atoms tagged 0 stayed where the potentials put them, and those tagged 2 moved as one body. The undoped stacks' and crystalline oxides' values were calculated beforehand in the DFT code, with the same PAW files. A threshold shift is the vacuum step of a blank, which is the same stack with a layer of HfO₂, less this stack's.", "check_against_measurements": "This method missed its check: for six elements, differences between mean shifts were 0.32 V off, where 0.25 was allowed and predicting no change gives 0.44. That supports a large change's direction, and not its size. The other quantities are unchecked. No measured shift was compared for B. No measured shift was compared for Ce.", "limits": "There is no silicon channel, gate metal or fixed charge, and the layer was put at the interface by hand. The potentials have no explicit long-range electrostatics. PET-MAD's energies favour large dipoles more than r²SCAN's do, so it probably exaggerates differences between layers. The slab's free faces can set its gap. The melt's height is fixed by an assumed volume for each oxide, which the added thickness mostly repeats.", "note": "This is one small glass. Its step scatters from glass to glass by 0.6 to 1.2 V, depending on the layer, so only the mean of many is a prediction. A state's shares are as the DFT code divides it among the atoms, and another division would give other shares.", "zero_of_the_shifts": "The blank only adds HfO₂ to HfO₂, which should shift nothing, yet its vacuum step lies 0.26 ± 0.05 V from that of the stack with no layer, for an unknown cause. So the zero of these shifts is unsure by about that much, and those from the blank were mostly more negative than the measured ones.", "threshold_shift_of_all_cells_V": {"mean": -0.508, "standard_error": 0.073, "cells": 122, "mean_from_the_stack_with_no_layer": -0.241}, "left_out_of_the_mean_because": "the gap was under 0.2 eV", "r2SCAN": {"vacuum_step_hafnia_less_silica_eV": 0.303, "slab_gap_eV": 0.076, "highest_filled_state_shares": {"Si": 0.0, "O": 0.95, "Hf": 0.05, "Ce": 0.0, "B": 0.0}, "lowest_empty_state_shares": {"Si": 0.0, "O": 0.05, "Hf": 0.0, "Ce": 0.95, "B": 0.0}, "threshold_shift_V": -1.676, "largest_force_left_eV_per_angstrom": 0.072, "dopants": {"B": {"effective_coordination_number": 2.93, "oxygen_bond_angstrom": 1.368, "share_of_its_oxygens_on_Si": 0.31, "share_of_its_oxygens_on_Hf": 0.5}, "Ce": {"effective_coordination_number": 4.34, "oxygen_bond_angstrom": 2.215, "share_of_its_oxygens_on_Si": 0.44, "share_of_its_oxygens_on_Hf": 0.33}}, "Si_O_Si_bridges": 42, "oxygens_on_one_Si": 12, "O_O_bonds": 0}, "structure_from_the_learned_potentials": {"cell_angstrom": [10.5, 10.5, 29.0], "elements": "Si Si Si O Si O Si O O O O Si Si Si Si O O Si O Si Si O O Si O Si O O Si O O Si O Si O Si Si O Si Si Si O O O O O O O O Si O O O O Si O O O O O O O O O O O O O O O O O O Hf Hf O O O O O O O O O Hf O O O O O O O O Hf O O O Hf O Hf O O Hf O Hf Hf Hf O O O Hf O O Hf Hf O O Hf O O Hf Hf O O O Hf Hf O O Hf Hf O Hf O O O O Hf Hf O O Hf O O O Ce O O O O O Ce B O B B O B B O B O O O O", "tags": "101111000111011101011101101001101000010001110000010101001001000001010111211112112111222122212111221211221122222222112222112121111211212112121221111111111111111111111", "positions_angstrom": [[2.968, 7.504, 12.457], [4.583, 10.281, 6.26], [4.644, 6.24, 10.551], [0.732, 0.259, 11.441], [1.635, 8.849, 17.127], [8.238, 4.092, 10.242], [7.96, 3.932, 8.646], [3.571, 0.845, 5.502], [2.392, 4.998, 7.764], [5.223, 2.187, 11.521], [5.847, 7.014, 9.773], [8.46, 5.251, 11.379], [2.43, 1.911, 6.019], [4.854, 0.901, 12.484], [4.549, 3.238, 10.526], [2.934, 0.569, 9.921], [4.439, 0.126, 7.863], [2.522, 4.419, 12.435], [9.932, 1.533, 7.519], [10.268, 3.593, 13.441], [9.832, 10.132, 10.844], [4.511, 7.07, 11.95], [4.771, 2.489, 9.041], [2.32, 10.395, 11.302], [5.211, 4.719, 10.587], [3.667, 1.329, 8.665], [3.259, 6.388, 9.764], [2.744, 3.464, 5.591], [8.448, 7.494, 6.817], [9.028, 5.91, 17.633], [5.311, 1.427, 13.903], [3.612, 7.319, 6.548], [2.204, 6.037, 12.28], [7.721, 10.218, 6.079], [0.664, 5.128, 5.899], [2.115, 6.365, 8.596], [6.062, 6.389, 8.286], [9.589, 2.109, 13.522], [2.249, 4.91, 6.14], [8.604, 1.15, 8.372], [9.87, 1.815, 5.915], [3.061, 3.662, 11.08], [10.437, 8.815, 10.1], [8.966, 6.629, 10.589], [9.361, 3.34, 5.578], [0.924, 1.578, 5.45], [7.606, 2.42, 8.188], [9.434, 7.773, 8.095], [8.337, 8.736, 5.777], [9.979, 7.387, 9.553], [4.711, 6.505, 7.426], [5.683, 10.06, 11.996], [7.852, 10.403, 7.691], [8.662, 9.541, 11.8], [9.651, 4.77, 6.321], [9.295, 4.494, 7.894], [0.72, 6.382, 9.357], [6.132, 10.405, 5.734], [3.072, 6.178, 5.491], [9.468, 4.659, 12.507], [4.128, 8.732, 5.961], [7.008, 7.414, 7.511], [8.808, 6.131, 5.987], [6.715, 4.896, 8.275], [2.352, 7.602, 7.557], [4.706, 9.398, 14.727], [8.712, 0.802, 5.336], [2.48, 8.747, 11.504], [2.51, 1.845, 7.646], [9.111, 0.726, 9.85], [7.173, 5.77, 12.197], [1.247, 3.524, 12.782], [8.574, 1.67, 23.591], [3.03, 6.786, 19.444], [3.231, 0.116, 19.469], [1.708, 7.708, 18.265], [4.076, 8.68, 19.902], [8.544, 3.421, 21.637], [9.82, 3.222, 17.967], [4.388, 6.912, 17.917], [0.89, 8.656, 23.664], [4.5, 5.208, 19.953], [4.631, 4.861, 15.716], [7.628, 3.072, 14.341], [4.699, 5.159, 22.121], [8.578, 8.663, 23.6], [8.541, 10.41, 21.645], [2.026, 1.888, 19.263], [5.818, 3.412, 21.825], [3.328, 1.663, 23.603], [8.547, 6.921, 21.635], [1.749, 10.246, 18.026], [0.574, 6.915, 21.835], [3.083, 3.589, 19.583], [5.971, 1.771, 16.504], [9.423, 5.151, 20.064], [3.33, 8.654, 23.591], [7.288, 6.912, 23.217], [6.803, 3.821, 18.745], [9.954, 5.167, 22.122], [4.747, 0.024, 18.213], [2.974, 7.914, 13.995], [7.283, 3.416, 23.217], [3.295, 6.892, 21.643], [8.683, 6.957, 19.367], [8.627, 10.211, 19.453], [9.954, 8.662, 22.134], [3.289, 10.416, 21.646], [3.29, 3.403, 21.637], [3.328, 5.15, 23.597], [9.955, 1.664, 22.129], [0.888, 1.665, 23.659], [0.885, 5.164, 23.655], [7.286, 10.414, 23.225], [5.54, 5.201, 17.887], [8.331, 7.153, 15.746], [0.566, 3.414, 21.839], [2.039, 10.41, 23.234], [6.139, 8.66, 23.649], [0.568, 10.412, 21.851], [8.631, 3.309, 19.469], [5.755, 1.966, 18.414], [6.133, 5.163, 23.646], [9.862, 1.53, 19.978], [8.575, 5.171, 23.588], [0.438, 1.643, 17.972], [8.928, 9.365, 16.288], [2.287, 4.381, 15.615], [4.442, 1.734, 20.05], [2.038, 6.906, 23.228], [6.126, 0.262, 15.335], [9.796, 8.63, 20.126], [4.698, 1.664, 22.127], [6.739, 6.717, 18.773], [6.136, 1.669, 23.65], [7.424, 1.434, 19.32], [6.956, 9.142, 19.769], [4.706, 8.658, 22.124], [5.718, 8.582, 18.391], [5.814, 10.413, 21.84], [9.398, 0.389, 17.55], [2.038, 3.41, 23.226], [5.82, 6.908, 21.826], [0.346, 8.919, 16.151], [4.326, 3.497, 18.017], [6.914, 8.375, 12.23], [7.067, 5.257, 16.367], [6.352, 6.925, 14.298], [1.212, 2.385, 16.266], [3.243, 0.588, 12.441], [6.704, 9.38, 16.768], [6.321, 4.659, 14.223], [8.448, 1.947, 14.3], [8.757, 8.529, 18.011], [7.369, 7.597, 14.851], [1.156, 3.572, 15.646], [8.14, 0.772, 14.922], [8.187, 6.038, 16.636], [3.493, 4.518, 15.056], [3.681, 4.343, 13.635], [3.573, 8.736, 14.972], [2.966, 8.797, 16.192], [7.68, 8.852, 14.368], [0.033, 4.059, 14.973], [1.932, 5.125, 19.397]]}, "structure_after_r2SCAN": {"cell_angstrom": [10.5, 10.5, 29.0], "elements": "Si Si Si O Si O Si O O O O Si Si Si Si O O Si O Si Si O O Si O Si O O Si O O Si O Si O Si Si O Si Si Si O O O O O O O O Si O O O O Si O O O O O O O O O O O O O O O O O O Hf Hf O O O O O O O O O Hf O O O O O O O O Hf O O O Hf O Hf O O Hf O Hf Hf Hf O O O Hf O O Hf Hf O O Hf O O Hf Hf O O O Hf Hf O O Hf Hf O Hf O O O O Hf Hf O O Hf O O O Ce O O O O O Ce B O B B O B B O B O O O O", "tags": "101111000111011101011101101001101000010001110000010101001001000001010111211112112111222122212111221211221122222222112222112121111211212112121221111111111111111111111", "positions_angstrom": [[3.006, 7.576, 12.498], [4.583, 10.281, 6.26], [4.638, 6.285, 10.546], [0.749, 0.282, 11.438], [1.579, 9.316, 17.066], [8.216, 4.103, 10.243], [7.96, 3.932, 8.646], [3.571, 0.845, 5.502], [2.392, 4.998, 7.764], [5.257, 2.224, 11.457], [5.837, 7.05, 9.757], [8.441, 5.272, 11.372], [2.43, 1.911, 6.019], [4.87, 0.984, 12.452], [4.542, 3.282, 10.515], [2.939, 0.579, 9.918], [4.439, 0.126, 7.863], [2.554, 4.507, 12.516], [9.932, 1.533, 7.519], [10.292, 3.786, 13.505], [9.868, 10.148, 10.823], [4.531, 7.107, 11.951], [4.771, 2.489, 9.041], [2.345, 10.443, 11.32], [5.202, 4.762, 10.527], [3.667, 1.329, 8.665], [3.245, 6.418, 9.772], [2.744, 3.464, 5.591], [8.448, 7.494, 6.817], [8.896, 6.288, 17.694], [5.38, 1.592, 13.818], [3.612, 7.319, 6.548], [2.222, 6.122, 12.333], [7.721, 10.218, 6.079], [0.664, 5.128, 5.899], [2.115, 6.365, 8.596], [6.062, 6.389, 8.286], [9.623, 2.303, 13.716], [2.249, 4.91, 6.14], [8.604, 1.15, 8.372], [9.87, 1.815, 5.915], [3.094, 3.718, 11.175], [10.456, 8.817, 10.096], [8.926, 6.651, 10.563], [9.361, 3.34, 5.578], [0.924, 1.578, 5.45], [7.606, 2.42, 8.188], [9.434, 7.773, 8.095], [8.337, 8.736, 5.777], [9.975, 7.389, 9.554], [4.711, 6.505, 7.426], [5.651, 10.134, 11.924], [7.852, 10.403, 7.691], [8.678, 9.586, 11.765], [9.651, 4.77, 6.321], [9.295, 4.494, 7.894], [0.713, 6.379, 9.348], [6.132, 10.405, 5.734], [3.072, 6.178, 5.491], [9.543, 4.73, 12.421], [4.128, 8.732, 5.961], [7.008, 7.414, 7.511], [8.808, 6.131, 5.987], [6.715, 4.896, 8.275], [2.352, 7.602, 7.557], [4.702, 9.662, 14.691], [8.712, 0.802, 5.336], [2.527, 8.806, 11.528], [2.51, 1.845, 7.646], [9.141, 0.742, 9.838], [7.163, 5.748, 12.226], [1.293, 3.616, 12.913], [8.412, 2.147, 23.583], [2.885, 7.251, 19.441], [3.129, 0.578, 19.439], [1.625, 8.208, 18.234], [3.973, 9.157, 19.88], [8.381, 3.897, 21.628], [9.649, 3.638, 17.912], [4.252, 7.377, 17.906], [0.727, 9.133, 23.656], [4.364, 5.681, 19.922], [4.567, 5.31, 15.749], [7.651, 3.351, 14.352], [4.536, 5.635, 22.113], [8.415, 9.139, 23.592], [8.379, 10.886, 21.636], [1.887, 2.329, 19.304], [5.656, 3.888, 21.816], [3.166, 2.139, 23.595], [8.384, 7.397, 21.627], [1.712, 10.731, 17.926], [0.411, 7.391, 21.827], [2.926, 4.045, 19.58], [5.8, 2.314, 16.437], [9.29, 5.614, 20.063], [3.167, 9.13, 23.583], [7.125, 7.388, 23.209], [6.662, 4.276, 18.738], [9.792, 5.643, 22.114], [4.648, 0.481, 18.138], [3.074, 8.031, 14.021], [7.12, 3.892, 23.209], [3.132, 7.368, 21.635], [8.546, 7.428, 19.398], [8.506, 10.68, 19.461], [9.792, 9.138, 22.126], [3.126, 10.892, 21.638], [3.127, 3.879, 21.629], [3.165, 5.626, 23.589], [9.792, 2.14, 22.121], [0.725, 2.141, 23.651], [0.722, 5.641, 23.647], [7.123, 10.89, 23.217], [5.389, 5.663, 17.933], [8.326, 7.5, 15.76], [0.404, 3.89, 21.83], [1.876, 10.886, 23.226], [5.976, 9.136, 23.64], [0.405, 10.888, 21.843], [8.504, 3.792, 19.448], [5.619, 2.446, 18.393], [5.971, 5.639, 23.638], [9.724, 2.012, 19.955], [8.412, 5.647, 23.58], [0.315, 2.099, 17.998], [8.873, 9.766, 16.303], [2.214, 4.895, 15.607], [4.322, 2.189, 20.011], [1.875, 7.382, 23.22], [5.966, 0.661, 15.477], [9.679, 9.105, 20.114], [4.535, 2.14, 22.118], [6.613, 7.165, 18.738], [5.973, 2.145, 23.642], [7.294, 1.88, 19.244], [6.868, 9.554, 19.748], [4.543, 9.134, 22.116], [5.594, 9.008, 18.405], [5.651, 10.889, 21.832], [9.343, 0.788, 17.556], [1.876, 3.886, 23.217], [5.657, 7.385, 21.818], [0.283, 9.355, 16.098], [4.175, 3.961, 18.011], [6.906, 8.508, 12.264], [7.006, 5.626, 16.338], [6.46, 7.195, 14.211], [1.193, 2.893, 16.351], [3.257, 0.682, 12.436], [6.62, 9.723, 16.746], [6.278, 4.885, 14.336], [8.425, 2.203, 14.404], [8.666, 8.932, 17.999], [7.434, 7.91, 14.81], [1.107, 4.047, 15.691], [8.014, 1.073, 15.05], [8.121, 6.409, 16.658], [3.445, 4.902, 15.103], [3.703, 4.509, 13.731], [3.567, 8.996, 14.941], [2.88, 9.198, 16.093], [7.731, 9.133, 14.272], [-0.012, 4.466, 14.958], [1.802, 5.593, 19.362]]}, "run_times": ["melt and quench of 2 cells with the learned potential PET-MAD, 64 runs (165 atoms): 2,127 to 4,550 s each on 4 vCPUs (AMD EPYC, Intel Xeon).", "r²SCAN relaxation, 126 runs (165 atoms): 375 to 9,217 s each on 16 vCPUs (AMD EPYC, Intel Xeon).", "HSE06 single point, 3 runs (165 atoms): 893 to 955 s each on 16 vCPUs (Intel Xeon).", "r²SCAN relaxation, with no result as it passed its time limit: 21,604 s on 16 vCPUs (Intel Xeon)."]}